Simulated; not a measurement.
{"formula": "NaCuPaSe4", "space_group": "P2_1/m", "property": "Bader charges", "method": {"name": "r²SCAN, with Bader's analysis of the density", "program": "our DFT code", "known_error": "In our tests on over 100 crystals, our DFT code's and VASP's mean charges of an element differed by 0.01 e in the median, and by about 0.3 e at most, in perchlorates, where our DFT code's match a calculation with all the electrons."}, "notes": ["Sites are numbered by element in the order of the structure's list, and are given only where an element's atoms differ by 0.05 e or more.", "A Bader charge is not an oxidation state: in a salt it's usually smaller, and in an alloy it also counts how the atoms share the space.", "Our own script averages the atoms' charges, and gives any maximum of the density on a bond between two like atoms of a non-metal or metalloid to those atoms.", "Electrons between the atoms, as in an electride, count as an atom's unless the density has a maximum there.", "The values leave out spin–orbit coupling.", "The remaining notes are on the crystal's structure and ground state.", "Few compounds of Pa have been made, so a missing competing phase is likelier than usual."], "structure": {"cell": {"a": 7, "b": 5.78, "c": 9.152, "beta": 114.08}, "sites": [["Na", "2e", 0.2438, 0.25, 0.0459], ["Cu", "2e", 0.4275, 0.25, 0.6834], ["Pa", "2e", 0.7906, 0.25, 0.5622], ["Se", "2e", 0.345, 0.25, 0.4056], ["Se", "2e", 0.7825, 0.25, 0.8595], ["Se", "4f", 0.1809, 0.5098, 0.7154]], "relaxed_in": "r²SCAN", "starting_structure": "a calculated one from the Alexandria database"}, "values": {"mean_charges_e": {"Na": 0.88, "Cu": 0.37, "Pa": 2.13, "Se": -0.85}, "charges_of_unlike_sites_e": {"Se1": -0.95, "Se2": -1.0, "Se3": -0.72}, "mean_basin_volumes_Å3": {"Na": 10.8, "Cu": 13.8, "Pa": 19.6, "Se": 31.1}}, "ground_state": {"method": "r²SCAN", "program": "our DFT code", "energy_above_hull_meV_per_atom": 21, "magnetic_order": "none"}, "run_times": {"this_property": ["Our DFT code, r²SCAN single point with Bader charges (14 atoms, 270 k-points): 59 s on 16 vCPUs (Intel Xeon)."]}}